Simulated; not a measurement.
{"formula": "Sc2MgCoC", "space_group": "P4/mmm", "property": "magnetic moments under pressure", "method": {"name": "r²SCAN, from cells of slightly less and more volume with the shape and atoms relaxed, at 0 K", "program": "dft", "known_error": "In our tests of r²SCAN on three strongly magnetic metals, the net moment's fall with pressure was within 12% of the measured one in two of them, but three times too small in YFe₂, and in 29 crystals whose d ln m/d ln V was 1 or more, another meta-GGA found no magnetic order in half, and typically differed by a factor of two in the rest."}, "notes": ["The remaining notes are on the crystal's structure and ground state.", "r²SCAN puts the magnetic metals Cr, Fe and Co too low in energy beside many of their compounds, so one that has been made can seem unstable, most of all where that element is among its competing phases.", "r²SCAN can give a metal moments that are too large, or that the real one lacks, and can choose the wrong order."], "values": {"log_moment_slope_with_log_volume": 2.63, "hydrostatic_bulk_modulus_GPa": 103}, "structure": {"cell": {"a": 4.658, "c": 3.67}, "sites": [["Sc", "2e", 0, 0.5, 0.5], ["Mg", "1a", 0, 0, 0], ["Co", "1c", 0.5, 0.5, 0], ["C", "1d", 0.5, 0.5, 0.5]], "relaxed_in": "r²SCAN", "starting_structure": "a calculated one from the Alexandria database"}, "ground_state": {"method": "r²SCAN", "program": "dft", "energy_above_hull_meV_per_atom": 127, "magnetic_order": "antiferromagnetic"}, "notes_on_the_results": {"notes": ["With 2% less and more volume (steps of 0.02 in ln V), and the shape and atoms relaxed, in the same magnetic order, the pressure changes by +2.14 and −1.97 GPa, which is a bulk modulus of 103 GPa. Each 1% of volume changes a by 0.38% and c by 0.25%.", "The integral of the spin density's size, which is 0.29 μB per atom, changes by −5.50% when squeezed and by +5.02% when stretched, so d ln m/d ln V is 2.63."]}, "run_times": {"this_property": ["r²SCAN relaxation in a fixed cell, 5 runs (10 atoms, 576 k-points, spin-polarised, 1 step): 10 to 14 s each on 16 vCPUs (AMD EPYC), summing to 57 s."]}}